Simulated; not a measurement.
{"material": "amorphous Si₁O₁.₂₂N₀.₅₂ on monolayer MoSe₂", "family": "amorphous insulators on monolayer channels", "design": {"channel": "MoSe2", "host": "Si", "guest": "Si", "share": 0.4, "nitrogen": 0.3}, "what": "one periodic stack of amorphous Si₁O₁.₂₂N₀.₅₂ and monolayer MoSe₂, with two interfaces", "formula": "Mo12H8N28O66Se24Si52", "method": "A stack is periodic, with one perfect trigonal prismatic sheet of 12 formula units between the two faces of a film of the insulator. The film was melted and quenched alone by the learned potential PET-MAD, with every mass set to 25 u, and four hydrogens on each face, which extra anions balance (two H₂O in an oxide). Restraints kept it within 21 Å, the anions apart, and each hydrogen on an anion near its face. That potential, with D3's dispersion, laid the sheet on the film and set the stack's height. Then r²SCAN+rVV10 relaxed its atoms for up to about eight steps at Γ, and r²SCAN at one other k-point lined up the sheet and the film's middle by the potentials at their atoms. The insulator's edges are medians over 6 cells of the glass alone, which PET-MAD quenched and r²SCAN relaxed. They are from PBE0 with 1/ε∞ of exact exchange, in one snapshot of PET-MAD's zero-point and 300 K vibrations. The sheet is cut from the 2H crystal, as r²SCAN+rVV10 relaxes that. Its edges are the free sheet's in HSE06, each moved as spin–orbit coupling moves r²SCAN's. The code is our DFT code, but for the crystal, the spin–orbit shifts and the glass's ε∞, which are VASP's.", "check_against_measurements": {"summary": "This method failed its check, against 20 barriers for holes by photoemission on MoS₂ and WS₂ of one or more layers. A change of insulator was 1.31 eV off (root mean square), where 0.5 was allowed and predicting no change gives 1.28. The values were 1.0 eV off, and the worst, one each of TiO₂ and ZnO, 2.5 eV. Three changes of channel on silica were 0.95 eV off, against 0.57. Six conduction edges by internal photoemission were from 0.4 eV too low to 1.4 eV too high. These figures are from before hydrogen was tethered to the anions in the melt. The channel's gap, which the barrier for electrons subtracts, is unchecked, as are the density, the permittivity and the bonds.", "properties": {}}, "caveats": ["The barriers rest on the dipoles of the film's faces, which the potential and the assumed amount of hydrogen set, and the standard errors leave that out. The potential feels no long-range field, and nothing keeps a film unpolarised. So a stack's barriers are for the film's middle, between faces whose own can differ by 2 eV. An insulator that is grown on a sheet may meet it quite differently, and its screening of the sheet's gap isn't included.", "A stack has a gap if r²SCAN gives it over 0.3 eV at its one k-point. The others are averaged in, and the mean is unsound if they are the majority.", "By our own rule, a cell is partly crystallised if its cations' strongest Bragg peak is over half a perfect crystal's. Glassy ones have 0.15 to 0.4 of it, and some lie between.", "The hybrid's gaps of these glasses can miss those of real films by about 2 eV either way. Silica's is 9.9 eV against a measured 8.9 (Afanas'ev and Stesmans, 2000).", "The quick quench leaves defects in some films, such as molecules of water, or silicon with under four anions."], "this_stack": {"electron_barrier_ev": 1.65, "hole_barrier_ev": 3.125, "r2scan_gap_at_one_k_point_ev": 1.503}, "mean_of_all_stacks": {"electron_barrier_ev": 2.348, "hole_barrier_ev": 2.429, "percent_with_a_gap": 68.75}, "partly_crystallised": false, "strongest_bragg_peak_of_the_cations": 0.241, "closest_pair_across_without_hydrogen": {"atoms": "Se–O", "angstrom": 2.93}, "hydrogens_on_no_anion": 0, "oxygens_with_two_or_more_hydrogens": 0, "silicons_with_under_four_anions": 2, "quench_ps": 13.8, "structure_from_learned_potential": {"lattice_angstrom": [[11.46, 0.0, 0.0], [-5.73, 9.924, 0.0], [0.0, 0.0, 28.051]], "sites_fractional": [["Mo", 0.1741, 0.6673, 0.053], ["Se", 0.84, 0.3325, 0.9946], ["Se", 0.8418, 0.3353, 0.1124], ["Mo", 0.3405, 0.0007, 0.0536], ["Se", 0.0081, 0.6693, 0.9945], ["Se", 0.0076, 0.6675, 0.1122], ["Mo", 0.1747, 0.1683, 0.0534], ["Se", 0.8421, 0.8356, 0.994], ["Se", 0.8403, 0.8324, 0.1125], ["Mo", 0.3403, 0.5002, 0.0522], ["Se", 0.0079, 0.1672, 0.9945], ["Se", 0.009, 0.169, 0.1126], ["Mo", 0.5077, 0.8335, 0.0531], ["Se", 0.1734, 0.5011, 0.9935], ["Se", 0.1752, 0.5015, 0.1118], ["Mo", 0.5082, 0.3361, 0.0538], ["Se", 0.1743, 0.0011, 0.9945], ["Se", 0.1738, 0.001, 0.1125], ["Mo", 0.6753, 0.6672, 0.0524], ["Se", 0.3415, 0.3335, 0.994], ["Se", 0.3407, 0.3359, 0.1122], ["Mo", 0.8429, 0.0008, 0.0542], ["Se", 0.5084, 0.6682, 0.9933], ["Se", 0.5075, 0.6651, 0.1103], ["Mo", 0.6747, 0.1676, 0.054], ["Se", 0.3412, 0.8347, 0.9943], ["Se", 0.3406, 0.8335, 0.1121], ["Mo", 0.8411, 0.5012, 0.0531], ["Se", 0.5076, 0.1693, 0.9958], ["Se", 0.5073, 0.1682, 0.1127], ["Mo", 0.0071, 0.8342, 0.0534], ["Se", 0.6743, 0.5003, 0.9937], ["Se", 0.6755, 0.5024, 0.1122], ["Mo", 0.0083, 0.3347, 0.0532], ["Se", 0.6774, 0.001, 0.9959], ["Se", 0.6739, 0.9998, 0.1125], ["O", 0.6481, 0.4222, 0.5176], ["Si", 0.8544, 0.0644, 0.6589], ["Si", 0.5555, 0.2618, 0.5332], ["O", 0.1541, 0.0819, 0.6949], ["Si", 0.4155, 0.4572, 0.356], ["O", 0.641, 0.3457, 0.4156], ["O", 0.4777, 0.4888, 0.625], ["O", 0.3841, 0.0492, 0.8525], ["O", 0.272, 0.9256, 0.7763], ["N", 0.3959, 0.511, 0.7126], ["O", 0.021, 0.7755, 0.3322], ["N", 0.1443, 0.2118, 0.5501], ["O", 0.2679, 0.1141, 0.6077], ["N", 0.2673, 0.1592, 0.7885], ["Si", 0.6609, 0.5023, 0.4063], ["Si", 0.7341, 0.4732, 0.5681], ["Si", 0.8684, 0.764, 0.3547], ["Si", 0.6559, 0.9997, 0.4034], ["N", 0.7536, 0.0011, 0.5423], ["O", 0.0767, 0.4018, 0.6022], ["Si", 0.6867, 0.2635, 0.6304], ["O", 0.5853, 0.7341, 0.5911], ["N", 0.6566, 0.1505, 0.4005], ["N", 0.0144, 0.7873, 0.5796], ["O", 0.2714, 0.4198, 0.7963], ["O", 0.4109, 0.211, 0.6837], ["O", 0.7959, 0.7859, 0.7612], ["N", 0.2528, 0.4246, 0.3699], ["O", 0.3083, 0.5773, 0.6295], ["Si", 0.9757, 0.4666, 0.4262], ["Si", 0.1251, 0.8943, 0.2892], ["O", 0.0491, 0.9127, 0.7628], ["N", 0.0021, 0.7361, 0.4948], ["O", 0.4047, 0.6947, 0.7816], ["O", 0.0471, 0.7394, 0.8268], ["Si", 0.1999, 0.2593, 0.8072], ["O", 0.9093, 0.53, 0.3047], ["O", 0.9293, 0.4355, 0.7146], ["Si", 0.2489, 0.707, 0.2885], ["Si", 0.5592, 0.5507, 0.7245], ["O", 0.2412, 0.1825, 0.3871], ["O", 0.854, 0.4022, 0.4645], ["O", 0.2004, 0.0478, 0.3073], ["Si", 0.707, 0.89, 0.5896], ["Si", 0.6885, 0.0577, 0.5007], ["N", 0.1578, 0.6165, 0.338], ["O", 0.772, 0.2072, 0.7666], ["O", 0.9352, 0.3333, 0.3923], ["O", 0.9579, 0.3292, 0.8465], ["O", 0.0661, 0.2288, 0.4314], ["Si", 0.9314, 0.3573, 0.5709], ["Si", 0.2254, 0.5575, 0.3837], ["N", 0.7467, 0.5906, 0.3538], ["Si", 0.1099, 0.8149, 0.7771], ["O", 0.0803, 0.7012, 0.7372], ["N", 0.6245, 0.1758, 0.503], ["Si", 0.0343, 0.8814, 0.5281], ["Si", 0.0311, 0.6598, 0.5494], ["Si", 0.5057, 0.8117, 0.8188], ["O", 0.8627, 0.9618, 0.6962], ["O", 0.7023, 0.9775, 0.6353], ["O", 0.3734, 0.6859, 0.3913], ["O", 0.5044, 0.4612, 0.4026], ["O", 0.879, 0.1945, 0.689], ["Si", 0.4033, 0.6778, 0.2392], ["Si", 0.5846, 0.2209, 0.3667], ["Si", 0.4781, 0.7371, 0.3465], ["O", 0.0678, 0.1698, 0.7709], ["Si", 0.8104, 0.8025, 0.7049], ["O", 0.1886, 0.0017, 0.5224], ["O", 0.6972, 0.2466, 0.8464], ["O", 0.5065, 0.612, 0.3364], ["Si", 0.9509, 0.1009, 0.549], ["N", 0.8247, 0.0509, 0.3916], ["Si", 0.9062, 0.0229, 0.3485], ["Si", 0.0153, 0.6248, 0.3451], ["O", 0.1076, 0.6071, 0.6566], ["N", 0.7842, 0.6697, 0.8479], ["O", 0.24, 0.6317, 0.2369], ["Si", 0.4654, 0.9681, 0.8645], ["Si", 0.8223, 0.2786, 0.716], ["O", 0.5746, 0.5832, 0.7804], ["N", 0.6555, 0.678, 0.6831], ["Si", 0.7098, 0.261, 0.4505], ["Si", 0.3162, 0.5437, 0.7587], ["O", 0.592, 0.4273, 0.7197], ["O", 0.5487, 0.0352, 0.9129], ["N", 0.6111, 0.3089, 0.5921], ["Si", 0.8917, 0.6167, 0.8424], ["O", 0.6733, 0.3329, 0.326], ["O", 0.1624, 0.239, 0.8634], ["O", 0.22, 0.8302, 0.2796], ["O", 0.9233, 0.8076, 0.4094], ["N", 0.4298, 0.12, 0.3536], ["Si", 0.8867, 0.7567, 0.6156], ["O", 0.8296, 0.86, 0.604], ["Si", 0.7504, 0.4874, 0.3081], ["O", 0.1365, 0.5237, 0.4326], ["Si", 0.8503, 0.3847, 0.8473], ["Si", 0.9158, 0.1991, 0.4204], ["N", 0.5154, 0.1764, 0.7696], ["O", 0.5903, 0.8849, 0.3634], ["Si", 0.1154, 0.2671, 0.6039], ["N", 0.4141, 0.7517, 0.2946], ["Si", 0.2485, 0.1429, 0.5516], ["O", 0.9455, 0.2538, 0.5356], ["N", 0.8946, 0.4897, 0.5622], ["Si", 0.358, 0.0803, 0.7973], ["O", 0.9144, 0.7719, 0.6728], ["O", 0.7022, 0.5141, 0.2575], ["O", 0.3903, 0.3316, 0.3206], ["N", 0.6727, 0.2566, 0.6883], ["Si", 0.3491, 0.4757, 0.6548], ["Si", 0.2705, 0.1805, 0.6587], ["O", 0.8117, 0.2598, 0.6088], ["N", 0.965, 0.1245, 0.6121], ["Si", 0.7046, 0.7077, 0.8089], ["O", 0.6084, 0.9461, 0.4582], ["Si", 0.5416, 0.2687, 0.7183], ["O", 0.506, 0.7918, 0.2025], ["N", 0.8933, 0.5106, 0.8873], ["O", 0.8596, 0.4867, 0.8043], ["N", 0.7425, 0.6033, 0.5999], ["O", 0.7525, 0.5937, 0.4494], ["Si", 0.1247, 0.0714, 0.7517], ["Si", 0.9173, 0.6865, 0.443], ["Si", 0.1776, 0.5828, 0.6102], ["Si", 0.6364, 0.1504, 0.7985], ["O", 0.9514, 0.9643, 0.5235], ["O", 0.816, 0.1728, 0.4656], ["N", 0.861, 0.8813, 0.3226], ["N", 0.5616, 0.9856, 0.8137], ["N", 0.2336, 0.3098, 0.6468], ["O", 0.4009, 0.2216, 0.5285], ["Si", 0.3225, 0.1673, 0.3407], ["Si", 0.0761, 0.5727, 0.7128], ["O", 0.0326, 0.8716, 0.2433], ["O", 0.4083, 0.8051, 0.865], ["Si", 0.6166, 0.6305, 0.6235], ["N", 0.1665, 0.6482, 0.5599], ["N", 0.9663, 0.5986, 0.4032], ["O", 0.041, 0.1663, 0.3399], ["O", 0.4321, 0.5535, 0.2334], ["O", 0.6335, 0.7936, 0.8295], ["Si", 0.154, 0.2558, 0.3826], ["O", 0.1822, 0.5358, 0.7363], ["H", 0.62, 0.518, 0.2557], ["H", 0.5263, 0.8823, 0.2094], ["H", 0.3621, 0.4659, 0.2435], ["H", 0.9547, 0.8812, 0.2489], ["H", 0.8938, 0.517, 0.9229], ["H", 0.1267, 0.2942, 0.875], ["H", 0.61, 0.1305, 0.9082], ["H", 0.9311, 0.2503, 0.8271]]}, "structure_after_r2scan": {"lattice_angstrom": [[11.46, 0.0, 0.0], [-5.73, 9.924, 0.0], [0.0, 0.0, 28.051]], "sites_fractional": [["Mo", 0.2098, 0.6865, 0.0551], ["Se", 0.8772, 0.3523, 0.9962], ["Se", 0.8775, 0.3542, 0.1144], ["Mo", 0.3768, 0.0218, 0.0546], ["Se", 0.0443, 0.6878, 0.9958], ["Se", 0.0434, 0.6873, 0.1142], ["Mo", 0.2108, 0.1875, 0.055], ["Se", 0.8788, 0.8555, 0.9951], ["Se", 0.8772, 0.853, 0.114], ["Mo", 0.3774, 0.5207, 0.0541], ["Se", 0.0441, 0.1874, 0.9959], ["Se", 0.0444, 0.1871, 0.1145], ["Mo", 0.5439, 0.8536, 0.0544], ["Se", 0.2097, 0.5203, 0.9954], ["Se", 0.2123, 0.5211, 0.1143], ["Mo", 0.5448, 0.3563, 0.0554], ["Se", 0.2105, 0.0214, 0.9952], ["Se", 0.2106, 0.0208, 0.1142], ["Mo", 0.712, 0.6873, 0.0538], ["Se", 0.3775, 0.3537, 0.9955], ["Se", 0.3772, 0.3554, 0.1143], ["Mo", 0.8778, 0.0205, 0.0553], ["Se", 0.5444, 0.6876, 0.9946], ["Se", 0.5459, 0.686, 0.1123], ["Mo", 0.7106, 0.1869, 0.0554], ["Se", 0.3754, 0.8528, 0.9959], ["Se", 0.3767, 0.8556, 0.113], ["Mo", 0.8769, 0.5204, 0.0549], ["Se", 0.5448, 0.1908, 0.9968], ["Se", 0.5436, 0.188, 0.1143], ["Mo", 0.0444, 0.8546, 0.0548], ["Se", 0.7107, 0.5201, 0.995], ["Se", 0.7118, 0.5225, 0.1142], ["Mo", 0.0445, 0.354, 0.0553], ["Se", 0.7122, 0.0208, 0.9962], ["Se", 0.7098, 0.0193, 0.1143], ["O", 0.6403, 0.4176, 0.5176], ["Si", 0.8465, 0.0613, 0.659], ["Si", 0.5472, 0.2573, 0.5332], ["O", 0.1482, 0.077, 0.6948], ["Si", 0.4057, 0.4495, 0.3559], ["O", 0.6327, 0.3405, 0.4155], ["O", 0.4701, 0.4845, 0.6253], ["O", 0.3786, 0.0477, 0.8533], ["O", 0.2648, 0.9233, 0.7768], ["N", 0.3897, 0.5092, 0.7129], ["O", 0.01, 0.767, 0.3319], ["N", 0.136, 0.2072, 0.5505], ["O", 0.2616, 0.1111, 0.6076], ["N", 0.26, 0.1561, 0.7888], ["Si", 0.6517, 0.4972, 0.4064], ["Si", 0.7262, 0.4687, 0.5682], ["Si", 0.859, 0.7571, 0.3546], ["Si", 0.6444, 0.9927, 0.4029], ["N", 0.7455, 0.9962, 0.5424], ["O", 0.0683, 0.3974, 0.6018], ["Si", 0.6782, 0.2581, 0.6308], ["O", 0.5786, 0.7296, 0.5912], ["N", 0.6467, 0.1447, 0.4003], ["N", 0.0053, 0.7824, 0.5793], ["O", 0.2642, 0.4172, 0.7964], ["O", 0.4056, 0.2097, 0.6835], ["O", 0.7885, 0.7838, 0.7614], ["N", 0.2435, 0.4165, 0.3706], ["O", 0.2998, 0.5719, 0.6292], ["Si", 0.9662, 0.4601, 0.426], ["Si", 0.1171, 0.8874, 0.2897], ["O", 0.0412, 0.9092, 0.7626], ["N", 0.9939, 0.732, 0.4946], ["O", 0.3965, 0.6925, 0.7816], ["O", 0.0386, 0.7353, 0.8263], ["Si", 0.1921, 0.2563, 0.807], ["O", 0.8979, 0.5216, 0.3049], ["O", 0.9221, 0.433, 0.7152], ["Si", 0.2376, 0.6979, 0.2888], ["Si", 0.5531, 0.5487, 0.7251], ["O", 0.2301, 0.1734, 0.3881], ["O", 0.8447, 0.3951, 0.4643], ["O", 0.1889, 0.0398, 0.3084], ["Si", 0.6999, 0.8855, 0.5899], ["Si", 0.6803, 0.0521, 0.5005], ["N", 0.146, 0.606, 0.3382], ["O", 0.7648, 0.2035, 0.7667], ["O", 0.9254, 0.3277, 0.3916], ["O", 0.9525, 0.3331, 0.844], ["O", 0.0542, 0.2199, 0.4309], ["Si", 0.9225, 0.3524, 0.5706], ["Si", 0.2152, 0.5491, 0.3839], ["N", 0.7377, 0.5837, 0.3541], ["Si", 0.103, 0.8122, 0.7771], ["O", 0.075, 0.6993, 0.7369], ["N", 0.6155, 0.1705, 0.5023], ["Si", 0.0243, 0.8766, 0.5281], ["Si", 0.0234, 0.6558, 0.5496], ["Si", 0.4974, 0.8099, 0.819], ["O", 0.8561, 0.9591, 0.696], ["O", 0.6946, 0.9736, 0.6352], ["O", 0.3633, 0.6774, 0.391], ["O", 0.4948, 0.4538, 0.4027], ["O", 0.8714, 0.1922, 0.6886], ["Si", 0.3875, 0.6683, 0.2378], ["Si", 0.5741, 0.2149, 0.3668], ["Si", 0.4675, 0.728, 0.3461], ["O", 0.0621, 0.168, 0.7696], ["Si", 0.8036, 0.7997, 0.7052], ["O", 0.1789, 0.9966, 0.5229], ["O", 0.6907, 0.2445, 0.8467], ["O", 0.4985, 0.6045, 0.3367], ["Si", 0.9441, 0.098, 0.5491], ["N", 0.8128, 0.0456, 0.3899], ["Si", 0.8958, 0.0162, 0.3477], ["Si", 0.0045, 0.6164, 0.3451], ["O", 0.0987, 0.6021, 0.6564], ["N", 0.7778, 0.672, 0.849], ["O", 0.2256, 0.628, 0.2362], ["Si", 0.4597, 0.9665, 0.8652], ["Si", 0.8151, 0.2757, 0.7164], ["O", 0.5682, 0.5817, 0.7809], ["N", 0.6487, 0.6754, 0.6832], ["Si", 0.7001, 0.2554, 0.4501], ["Si", 0.3093, 0.5413, 0.7589], ["O", 0.5868, 0.4261, 0.7199], ["O", 0.5438, 0.03, 0.9138], ["N", 0.6036, 0.3031, 0.5916], ["Si", 0.8823, 0.6159, 0.8425], ["O", 0.661, 0.3257, 0.3258], ["O", 0.1518, 0.2336, 0.8627], ["O", 0.2138, 0.825, 0.2824], ["O", 0.9148, 0.8022, 0.4091], ["N", 0.419, 0.1123, 0.3547], ["Si", 0.8792, 0.7529, 0.616], ["O", 0.8237, 0.8571, 0.6038], ["Si", 0.7393, 0.4803, 0.3081], ["O", 0.1266, 0.5164, 0.4328], ["Si", 0.8419, 0.3844, 0.8468], ["Si", 0.9053, 0.1926, 0.4193], ["N", 0.5084, 0.1739, 0.7699], ["O", 0.5782, 0.8771, 0.3631], ["Si", 0.1083, 0.2631, 0.6045], ["N", 0.4008, 0.7368, 0.2943], ["Si", 0.2405, 0.1387, 0.5516], ["O", 0.9365, 0.2491, 0.5351], ["N", 0.8871, 0.4853, 0.562], ["Si", 0.3513, 0.0778, 0.7981], ["O", 0.9071, 0.7686, 0.6731], ["O", 0.6931, 0.5078, 0.2575], ["O", 0.3805, 0.3222, 0.3218], ["N", 0.6659, 0.2545, 0.6886], ["Si", 0.3417, 0.4718, 0.6554], ["Si", 0.2645, 0.177, 0.6589], ["O", 0.8034, 0.2556, 0.6085], ["N", 0.9567, 0.1215, 0.6121], ["Si", 0.6976, 0.707, 0.8095], ["O", 0.5997, 0.9401, 0.4578], ["Si", 0.5348, 0.267, 0.719], ["O", 0.4885, 0.7822, 0.2013], ["N", 0.8858, 0.5097, 0.8868], ["O", 0.8424, 0.4842, 0.8043], ["N", 0.7347, 0.599, 0.6], ["O", 0.7437, 0.5889, 0.4494], ["Si", 0.1184, 0.0681, 0.7516], ["Si", 0.9087, 0.6815, 0.4429], ["Si", 0.169, 0.5772, 0.6103], ["Si", 0.6299, 0.1486, 0.799], ["O", 0.9426, 0.9608, 0.5229], ["O", 0.8073, 0.1651, 0.4649], ["N", 0.8513, 0.874, 0.3228], ["N", 0.5539, 0.9836, 0.8139], ["N", 0.2263, 0.3056, 0.6472], ["O", 0.3925, 0.2166, 0.5279], ["Si", 0.3118, 0.1596, 0.3416], ["Si", 0.069, 0.5696, 0.713], ["O", 0.03, 0.8616, 0.2423], ["O", 0.4009, 0.8033, 0.8652], ["Si", 0.6088, 0.6261, 0.6241], ["N", 0.1594, 0.6453, 0.5602], ["N", 0.9572, 0.5924, 0.4034], ["O", 0.0315, 0.1594, 0.3399], ["O", 0.4134, 0.5418, 0.2352], ["O", 0.6256, 0.7925, 0.829], ["Si", 0.1441, 0.2476, 0.3827], ["O", 0.1754, 0.5323, 0.7357], ["H", 0.6099, 0.5086, 0.2538], ["H", 0.4719, 0.8546, 0.1933], ["H", 0.3781, 0.4822, 0.2079], ["H", 0.9587, 0.8828, 0.2422], ["H", 0.9144, 0.5242, 0.9211], ["H", 0.1198, 0.2906, 0.8756], ["H", 0.5966, 0.1271, 0.9118], ["H", 0.9231, 0.2513, 0.8261]]}, "definitions": "The barrier for holes is the channel's valence edge less the insulator's, and that for electrons is the insulator's conduction edge less the channel's. By our own rule, the glass's valence edge passes over one filled level for every 20 anions, which in oxides usually puts it 0.2 to 0.7 eV under the highest, and with nitrogen can put it further. Its conduction edge passes over up to as many empty levels that are spread over fewer than ten atoms.", "run_times": ["r²SCAN and HSE06 on the channel in our DFT code, 2 runs (3 to 12 atoms): 10 to 58 s each on 16 vCPUs (AMD EPYC).", "melt, quench and vibrations of the glass with PET-MAD, 6 runs (118 atoms): 2,823 to 2,901 s each on 4 vCPUs (AMD EPYC).", "r²SCAN relaxation of the glass in our DFT code, 6 runs (118 atoms): 81 to 374 s each on 16 vCPUs (AMD EPYC, Intel Xeon).", "levels of the glass in our DFT code, once with HSE06 and twice with dielectric-dependent PBE0, 6 runs (118 atoms): 159 to 203 s each on 16 vCPUs (AMD EPYC).", "melt and quench of the film with PET-MAD, 16 runs (154 atoms): 1,053 to 3,859 s each on 4 vCPUs (AMD EPYC, Intel Xeon).", "relaxation of the sheet on the film with PET-MAD and D3, 16 runs (190 atoms): 431 to 784 s each on 4 vCPUs (AMD EPYC, Intel Xeon).", "r²SCAN+rVV10 relaxation of the stack in our DFT code, 16 runs (190 atoms): 70 to 214 s each on 16 vCPUs (AMD EPYC, Intel Xeon)."]}